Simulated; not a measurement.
{"material": "amorphous SiO₂/largely crystalline HfO₂ with an oxide layer of Mo, at 10.9×10¹⁴ cations/cm²", "family": "thinner and thicker dipole layers between amorphous silica and largely crystalline hafnia", "design": {"dopant": "Mo", "codopant": null, "share": 50, "cations": 12}, "added_cations_1e14_per_cm2": {"Mo": 10.88}, "method": "Learned potentials made this structure. NEP89 quenched the two films, and PET-MAD relaxed them, and then, with every mass set to 25 u, melted the middle of the stack at 5000 K, held it at 3200 K for 4.5 ps, cooled it to 1400 K in 9 ps and then to 100 K, and relaxed it. r²SCAN at 500 eV (PAW, Γ point, dipole correction) then relaxed it for up to 12 steps, towards 0.12 eV/Å. Atoms tagged 0 stayed where the potentials put them, and those tagged 2 moved as one body. The undoped stacks' and crystalline oxides' values were calculated beforehand in the DFT code, with the same PAW files. A threshold shift is the vacuum step of a blank, which is the same stack with a layer of HfO₂, less this stack's. The blank's layer has as many cations as this one. What HSE06 adds to the blank is taken from a blank with eight. No cell was tested for whether bonds still join the silica to the hafnia.", "check_against_measurements": "At this dose the method failed its check. With La, Al and Y, mean shifts from the blank were 0.37 V off, where predicting no shift gives 0.29, though the three came out in the measured order. From the stack with no layer, which wasn't the check's zero, they were 0.20 V off. The measured values were interpolated or scaled from other doses, and the other elements and quantities are unchecked at this one. No measured shift was compared for Mo.", "limits": "There is no silicon channel, gate metal or fixed charge, and the layer was put at the interface by hand. The potentials have no explicit long-range electrostatics. PET-MAD's energies favour large dipoles more than r²SCAN's do, so it probably exaggerates differences between layers. The slab's free faces can set its gap. The melt's height is fixed by an assumed volume for each oxide, which the added thickness mostly repeats.", "note": "This is one small glass. Its step scatters from glass to glass by 0.6 to 1.2 V, depending on the layer, so only the mean of many is a prediction. A state's shares are as the DFT code divides it among the atoms, and another division would give other shares.", "zero_of_the_shifts": "The blank only adds HfO₂ to HfO₂, which should shift nothing, yet its vacuum step lies 0.41 ± 0.05 V from that of the stack with no layer, for an unknown cause. So the zero of these shifts is unsure by about that much, and those from the blank were mostly more negative than the measured ones.", "threshold_shift_of_all_cells_V": {"mean": -0.455, "standard_error": 0.092, "cells": 126, "mean_from_the_stack_with_no_layer": -0.041}, "r2SCAN": {"vacuum_step_hafnia_less_silica_eV": -1.335, "slab_gap_eV": 2.347, "highest_filled_state_shares": {"Si": 0.0, "O": 0.95, "Hf": 0.05, "Mo": 0.0}, "lowest_empty_state_shares": {"Si": 0.0, "O": 0.36, "Hf": 0.04, "Mo": 0.6}, "threshold_shift_V": -0.391, "largest_force_left_eV_per_angstrom": 0.103, "dopants": {"Mo": {"effective_coordination_number": 4.1, "oxygen_bond_angstrom": 1.793, "share_of_its_oxygens_on_Si": 0.18, "share_of_its_oxygens_on_Hf": 0.33}}, "Si_O_Si_bridges": 42, "oxygens_on_one_Si": 12, "O_O_bonds": 0}, "structure_from_the_learned_potentials": {"cell_angstrom": [10.5, 10.5, 33.0], "elements": "Si Si O O O O Si Si O Si Si Si O O Si O O O O O Si Si Si O Si Si O O Si Si O Si O O O O O Si Si O O O O O O O O O O O Si O Si O O O Si O O O Si O O O O O O O O Si Si O O O O O O O O Hf Hf O Hf Hf O O Hf O O Hf Hf O O O Hf O O O O O O O Hf O O Hf Hf Hf Hf O O Hf Hf O O O Hf Hf O O O O O O Hf O O Hf Hf O O O O Hf O O Hf O O O Hf O Hf O Mo Mo O O O O O O O Mo Mo O O O O O O O O O O O O O O Mo O Mo O O O Mo O Mo Mo O O O O O O O Mo O Mo O Mo O", "tags": "010100010111011111010101011000001110111100011011101101011010000110011010122222112222222112211212121211111112222112212221112122121212211111221111111111111111111111111111111111111111111111111111", "positions_angstrom": [[0.085, 1.847, 6.35], [0.984, 8.052, 9.352], [5.733, 1.923, 9.012], [1.398, 1.074, 11.168], [9.48, 2.924, 5.718], [9.494, 8.159, 6.289], [8.336, 3.964, 6.345], [7.701, 0.503, 20.344], [6.788, 7.422, 6.06], [3.1, 3.567, 11.459], [6.922, 1.224, 9.862], [2.945, 0.718, 11.622], [6.843, 3.628, 5.771], [3.889, 7.534, 13.27], [4.365, 9.104, 13.182], [7.282, 7.848, 15.176], [1.559, 6.648, 12.581], [8.016, 9.666, 12.839], [8.656, 5.58, 6.241], [8.529, 8.422, 10.501], [0.212, 9.227, 6.641], [0.406, 2.389, 11.363], [4.4, 2.756, 8.617], [9.732, 1.87, 12.376], [8.275, 7.118, 6.721], [8.83, 7.032, 9.72], [1.063, 8.6, 10.904], [4.267, 8.167, 5.278], [3.259, 9.254, 6.028], [3.869, 7.798, 8.397], [1.657, 8.867, 5.917], [5.261, 3.991, 6.032], [0.222, 7.41, 22.099], [8.305, 5.741, 10.567], [8.886, 0.7, 19.196], [4.216, 2.88, 5.406], [3.781, 0.071, 10.358], [5.073, 9.549, 10.388], [2.995, 6.187, 13.142], [3.59, 3.453, 9.884], [1.594, 2.156, 5.8], [10.28, 0.24, 6.154], [2.362, 7.375, 8.824], [4.779, 8.125, 9.674], [3.129, 10.134, 12.832], [8.092, 7.309, 8.342], [8.343, 1.454, 9.158], [3.613, 2.143, 12.074], [7.098, 7.198, 12.308], [3.715, 9.208, 7.599], [8.133, 2.153, 12.611], [8.123, 3.81, 12.621], [5.203, 6.975, 5.957], [7.129, 1.734, 11.396], [8.313, 3.641, 7.926], [7.925, 9.587, 21.04], [8.283, 8.3, 12.094], [0.012, 2.103, 7.951], [10.406, 6.837, 9.408], [4.516, 6.73, 7.397], [3.172, 1.799, 6.077], [5.078, 5.465, 5.332], [3.427, 1.845, 7.688], [1.479, 3.568, 11.703], [10.05, 3.155, 10.181], [3.462, 0.288, 5.521], [4.916, 3.97, 7.644], [10.26, 0.678, 22.226], [6.428, 10.185, 9.804], [9.313, 2.744, 8.819], [0.686, 7.989, 12.387], [0.502, 9.185, 8.259], [6.578, 5.423, 13.954], [4.411, 4.235, 25.909], [1.934, 2.48, 27.667], [4.743, 5.985, 27.721], [9.993, 2.478, 27.721], [1.934, 5.982, 27.668], [7.752, 1.527, 21.631], [6.794, 4.224, 23.528], [3.3, 9.482, 26.194], [7.183, 9.484, 27.665], [5.888, 7.731, 27.295], [0.637, 4.227, 27.296], [4.411, 0.733, 25.91], [1.883, 7.733, 25.708], [0.636, 7.728, 27.295], [6.95, 5.887, 19.77], [5.669, 9.586, 23.918], [0.639, 0.728, 27.297], [8.551, 9.481, 26.194], [0.525, 2.503, 23.785], [5.432, 7.856, 22.096], [9.663, 0.729, 25.909], [1.455, 0.674, 23.602], [7.133, 7.728, 25.708], [0.554, 9.959, 17.316], [1.934, 9.48, 27.667], [8.249, 2.496, 23.984], [7.185, 5.984, 27.668], [0.182, 9.328, 20.304], [6.334, 0.502, 19.43], [9.525, 2.531, 22.376], [0.459, 5.982, 23.984], [5.699, 2.506, 23.806], [9.56, 9.19, 22.2], [1.72, 4.209, 23.621], [3.3, 5.984, 26.194], [5.886, 0.731, 27.296], [4.742, 9.481, 27.721], [7.181, 2.48, 27.666], [1.689, 7.705, 23.631], [4.292, 6.034, 22.311], [9.994, 5.979, 27.719], [1.883, 4.231, 25.711], [5.836, 6.029, 23.786], [8.55, 2.478, 26.195], [8.55, 5.979, 26.194], [4.74, 2.485, 27.722], [8.484, 5.639, 24.045], [2.967, 9.459, 24.092], [0.988, 5.846, 17.151], [9.661, 4.227, 25.91], [5.404, 4.252, 22.023], [3.3, 2.484, 26.194], [7.133, 0.73, 25.71], [3.04, 2.568, 24.037], [5.885, 4.232, 27.297], [7.196, 9.853, 14.664], [7.131, 4.233, 25.711], [4.051, 10.361, 17.674], [1.883, 0.734, 25.709], [9.662, 7.73, 25.907], [6.757, 7.895, 23.59], [9.648, 7.533, 12.574], [2.963, 7.733, 22.148], [4.167, 9.529, 22.421], [1.016, 0.868, 15.007], [4.412, 7.733, 25.907], [9.993, 9.479, 27.72], [6.793, 0.797, 23.516], [9.258, 4.793, 18.316], [4.195, 2.503, 22.283], [8.233, 9.581, 23.863], [6.398, 2.282, 15.674], [4.165, 2.986, 18.444], [0.479, 9.346, 23.732], [3.537, 4.936, 12.264], [4.767, 4.676, 18.358], [2.935, 4.299, 22.057], [3.693, 6.786, 17.278], [5.227, 9.577, 14.438], [2.805, 0.743, 22.184], [0.534, 9.801, 15.312], [5.57, 6.315, 18.859], [5.777, 8.193, 18.499], [9.648, 2.958, 20.311], [4.1, 2.38, 20.112], [5.113, 2.529, 14.614], [1.832, 8.235, 15.848], [9.608, 7.8, 18.267], [9.039, 5.827, 15.526], [5.343, 2.222, 17.318], [8.164, 4.406, 21.922], [8.33, 7.404, 22.364], [9.304, 9.754, 15.277], [7.29, 3.762, 15.915], [0.877, 9.053, 13.609], [1.196, 1.203, 19.398], [10.394, 6.405, 18.831], [0.124, 4.376, 22.232], [7.211, 5.326, 12.083], [5.327, 0.724, 22.078], [3.053, 5.968, 24.049], [5.873, 4.774, 11.271], [2.325, 6.608, 16.273], [7.097, 3.293, 19.367], [9.63, 5.945, 22.582], [0.102, 0.003, 18.998], [6.958, 0.576, 16.219], [6.523, 6.064, 17.101], [4.393, 6.41, 20.158], [5.36, 9.207, 11.92], [9.492, 5.923, 20.482], [3.959, 9.522, 20.26], [1.359, 6.836, 19.557], [7.374, 6.078, 15.491], [7.575, 1.539, 14.01], [5.027, 9.802, 18.927], [2.632, 3.025, 17.745], [8.47, 4.176, 19.832], [2.774, 5.7, 14.722]]}, "structure_after_r2SCAN": {"cell_angstrom": [10.5, 10.5, 33.0], "elements": "Si Si O O O O Si Si O Si Si Si O O Si O O O O O Si Si Si O Si Si O O Si Si O Si O O O O O Si Si O O O O O O O O O O O Si O Si O O O Si O O O Si O O O O O O O O Si Si O O O O O O O O Hf Hf O Hf Hf O O Hf O O Hf Hf O O O Hf O O O O O O O Hf O O Hf Hf Hf Hf O O Hf Hf O O O Hf Hf O O O O O O Hf O O Hf Hf O O O O Hf O O Hf O O O Hf O Hf O Mo Mo O O O O O O O Mo Mo O O O O O O O O O O O O O O Mo O Mo O O O Mo O Mo Mo O O O O O O O Mo O Mo O Mo O", "tags": "010100010111011111010101011000001110111100011011101101011010000110011010122222112222222112211212121211111112222112212221112122121212211111221111111111111111111111111111111111111111111111111111", "positions_angstrom": [[0.085, 1.847, 6.35], [0.99, 8.049, 9.341], [5.733, 1.923, 9.012], [1.464, 1.029, 11.16], [9.48, 2.924, 5.718], [9.494, 8.159, 6.289], [8.336, 3.964, 6.345], [8.02, 0.612, 20.296], [6.788, 7.422, 6.06], [3.12, 3.53, 11.464], [6.931, 1.196, 9.816], [3.015, 0.684, 11.614], [6.843, 3.628, 5.771], [4.064, 7.501, 13.148], [4.516, 9.08, 13.124], [7.473, 7.827, 15.182], [1.66, 6.676, 12.653], [8.128, 9.619, 12.868], [8.656, 5.58, 6.241], [8.579, 8.389, 10.516], [0.212, 9.227, 6.641], [0.447, 2.329, 11.34], [4.4, 2.756, 8.617], [9.767, 1.78, 12.329], [8.275, 7.118, 6.721], [8.856, 7.018, 9.699], [1.093, 8.569, 10.897], [4.267, 8.167, 5.278], [3.259, 9.254, 6.028], [3.869, 7.798, 8.397], [1.657, 8.867, 5.917], [5.261, 3.991, 6.032], [0.587, 7.511, 22.048], [8.343, 5.703, 10.52], [9.198, 0.792, 19.136], [4.216, 2.88, 5.406], [3.844, 0.06, 10.34], [5.133, 9.537, 10.339], [3.119, 6.19, 13.124], [3.597, 3.434, 9.888], [1.594, 2.156, 5.8], [10.28, 0.24, 6.154], [2.362, 7.375, 8.824], [4.782, 8.105, 9.675], [3.247, 10.085, 12.808], [8.092, 7.309, 8.342], [8.352, 1.45, 9.13], [3.658, 2.116, 12.082], [7.176, 7.156, 12.297], [3.715, 9.208, 7.599], [8.174, 2.084, 12.554], [8.165, 3.742, 12.541], [5.203, 6.975, 5.957], [7.142, 1.636, 11.377], [8.313, 3.641, 7.926], [8.257, 9.708, 21.01], [8.364, 8.255, 12.111], [0.012, 2.103, 7.951], [10.424, 6.823, 9.375], [4.516, 6.73, 7.397], [3.172, 1.799, 6.077], [5.078, 5.465, 5.332], [3.427, 1.845, 7.688], [1.5, 3.516, 11.711], [10.071, 3.12, 10.183], [3.462, 0.288, 5.521], [4.916, 3.97, 7.644], [10.63, 0.79, 22.163], [6.462, 10.154, 9.68], [9.313, 2.744, 8.819], [0.75, 7.978, 12.39], [0.502, 9.185, 8.259], [6.752, 5.404, 13.944], [4.778, 4.335, 25.852], [2.301, 2.58, 27.61], [5.11, 6.084, 27.664], [10.36, 2.577, 27.664], [2.302, 6.082, 27.61], [8.104, 1.652, 21.566], [7.152, 4.313, 23.479], [3.668, 9.581, 26.137], [7.55, 9.583, 27.608], [6.255, 7.83, 27.238], [1.004, 4.327, 27.239], [4.778, 0.832, 25.853], [2.25, 7.832, 25.651], [1.003, 7.828, 27.238], [7.27, 6.045, 19.675], [6.04, 9.68, 23.867], [1.006, 0.828, 27.239], [8.918, 9.58, 26.136], [0.885, 2.607, 23.72], [5.809, 7.945, 22.057], [10.03, 0.829, 25.852], [1.82, 0.78, 23.544], [7.5, 7.828, 25.651], [0.847, 10.018, 17.234], [2.301, 9.58, 27.61], [8.618, 2.603, 23.919], [7.552, 6.083, 27.611], [0.498, 9.434, 20.242], [6.659, 0.617, 19.373], [9.887, 2.643, 22.306], [0.809, 6.08, 23.94], [6.062, 2.59, 23.753], [9.923, 9.296, 22.146], [2.075, 4.308, 23.56], [3.667, 6.084, 26.137], [6.253, 0.831, 27.239], [5.11, 9.581, 27.663], [7.548, 2.58, 27.608], [2.052, 7.809, 23.574], [4.658, 6.122, 22.273], [10.361, 6.078, 27.661], [2.25, 4.331, 25.654], [6.191, 6.118, 23.738], [8.917, 2.578, 26.138], [8.918, 6.079, 26.136], [5.108, 2.584, 27.665], [8.821, 5.778, 23.991], [3.331, 9.557, 24.036], [1.19, 5.972, 17.064], [10.028, 4.327, 25.853], [5.77, 4.342, 21.974], [3.668, 2.583, 26.136], [7.5, 0.83, 25.652], [3.396, 2.658, 23.977], [6.253, 4.332, 27.24], [7.337, 9.826, 14.695], [7.498, 4.332, 25.654], [4.292, 10.537, 17.664], [2.25, 0.833, 25.652], [10.029, 7.83, 25.849], [7.135, 7.978, 23.536], [9.726, 7.467, 12.57], [3.331, 7.838, 22.098], [4.544, 9.615, 22.374], [1.199, 0.928, 14.908], [4.779, 7.833, 25.85], [10.36, 9.578, 27.663], [7.161, 0.889, 23.462], [9.524, 4.933, 18.263], [4.556, 2.586, 22.233], [8.602, 9.691, 23.809], [6.561, 2.314, 15.614], [4.372, 3.105, 18.435], [0.841, 9.451, 23.67], [3.561, 4.903, 12.25], [4.952, 4.792, 18.469], [3.294, 4.398, 22.002], [3.897, 6.893, 17.264], [5.379, 9.514, 14.394], [3.172, 0.831, 22.132], [0.694, 9.88, 15.263], [5.853, 6.444, 18.808], [6.049, 8.31, 18.367], [9.97, 3.086, 20.232], [4.369, 2.437, 20.084], [5.276, 2.658, 14.583], [2.061, 8.337, 15.718], [9.834, 7.934, 18.234], [9.222, 5.804, 15.471], [5.539, 2.384, 17.271], [8.524, 4.529, 21.875], [8.702, 7.52, 22.306], [9.455, 9.892, 15.307], [7.521, 3.746, 15.868], [0.905, 9.099, 13.558], [1.498, 1.282, 19.304], [10.657, 6.553, 18.786], [0.485, 4.482, 22.171], [7.28, 5.287, 12.037], [5.701, 0.813, 22.018], [3.409, 6.067, 23.99], [5.9, 4.773, 11.272], [2.55, 6.721, 16.225], [7.394, 3.428, 19.348], [9.992, 6.054, 22.547], [0.4, 0.084, 18.92], [6.991, 0.573, 16.212], [6.658, 6.018, 17.047], [4.723, 6.586, 20.137], [5.504, 9.239, 11.862], [9.838, 6.047, 20.435], [4.344, 9.623, 20.21], [1.666, 7.024, 19.387], [7.558, 6.046, 15.46], [7.65, 1.507, 13.984], [5.341, 9.939, 18.836], [2.83, 3.157, 17.759], [8.777, 4.307, 19.791], [3.013, 5.745, 14.724]]}, "run_times": ["melt and quench of 2 cells with the learned potential PET-MAD, 64 runs (192 atoms): 2,609 to 7,186 s each on 4 vCPUs (AMD EPYC, Intel Xeon).", "r²SCAN relaxation, 127 runs (192 atoms): 134 to 1,825 s each on 16 vCPUs (AMD EPYC, Intel Xeon).", "HSE06 single point, 4 runs (192 atoms): 673 to 874 s each on 16 vCPUs (AMD EPYC)."]}